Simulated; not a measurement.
{"material": "Zn0.67Mg0.33O with Ti on 4.17% of the cation sites and compensating vacancies on 4.17% of the cation sites, stress-free", "series": ["Zn0.67Mg0.33O with 2 X on cation sites and 2 cation vacancies, in a cell of 48 formula units, stress-free: the element X changes", "Zn0.67Mg0.33O with n Ti on cation sites and n cation vacancies, in a cell of 48 formula units, stress-free: the number n changes"], "method": "Plane-wave PAW DFT in our DFT code, with static nuclei, in a neutral periodic cell of 48 formula units, Zn28Mg16Ti2O48. Structures were searched with the learned potential PET-MAD, which also proposed the steps, and relaxed on r²SCAN+rVV10's forces at the k-point (¼, ¼, ¼). Values in r²SCAN, PBEsol and LDA are each relaxed again in that functional, on its own lattice, and HSE06's are single points on the r²SCAN+rVV10 structures. Energies, gaps and charges are taken on four k-points that include Γ, after a search for lower electronic states, which also tries spin in the main method, and in the others if the gap is narrow. A gap is between the last filled and the first empty level there, a defect's included. The smooth cutoff is centred at 570 eV, or 510 eV in HSE06. The cell's size and c/a are free, and it keeps its hexagonal shape. The cations are in one fixed quasi-random arrangement. Coordinations are Hoppe's effective ones, with their weighted bond lengths. The dopants' and vacancies' sites aren't searched again in the reversed state, so it can differ in energy. Uniform reversal is a climbing elastic band on which the columns of atoms along c are held in step. The atoms are otherwise free. A barrier is its top over the starting state. That top wasn't tested for a second unstable direction, so a lower way may lie beside it. The polarisation is half the charge that a reversal moves along c, by Berry phases. Those phases, and the images' and the reversed state's energies, are at (¼, ¼, ¼). The steepest slope is the field along c at which the band's own path would run downhill throughout. Nothing is relaxed in a field, so it only estimates the intrinsic coercive field. Real films switch by nuclei and moving walls, at lower fields. The free path holds no atoms, and its barrier depends on the cell's size. It was searched with PET-MAD, on which its way between the saddles rests. The other methods have only the saddle that is highest in the main one.", "known_errors": ["The checks against measurements give mean differences, for r²SCAN+rVV10 unless another method is named. Our marks were set beforehand. A value's is in brackets, and changes between compositions or stresses have to be within 50% of their size, with 80% going the right way.", "The polarisation, against the remanent one of AlScN, AlBN, AlYN, AlGdN, GaScN and ZnMgO films: 7% off on 15 values (mark 10%); the changes are 37% off; 6 of 6 go the right way. This met our marks.", "The steepest slope of a uniform reversal's energy against its polarisation, in stress-free cells, against alloy films' coercive fields: 4.0 times as large on 9 values (mark 50%). This missed our marks. In clamped AlScN it's 6 times. Films switch by nuclei and moving walls.", "That slope's relative changes, against those of coercive fields: the changes are 39% off; 12 of 14 go the right way. This met our marks.", "Barriers have no measured values. Other dopants weren't checked, nor the effects of vacancies.", "VASP's r²SCAN+rVV10 differs by 1% on 6 barriers (of 228 meV per formula unit on average).", "In undoped crystals, on 24 barriers (of 409 meV per formula unit on average), the differences from the RPA are 3% for r²SCAN+rVV10, 4% for r²SCAN, 8% for PBEsol, 4% for LDA and 2% for HSE06.", "The free path is searched twice, the second time harder, and the lower sound one is kept. ", "Our DFT code warns that the Berry phases' mesh is coarse, but 2×2×4 k-points changed 7 polarisations by 0.2% at most.", "Another quasi-random arrangement of the dopants changed 12 uniform barriers by 4% on average, and 19 meV per formula unit at most."], "doubts": ["Some of these results are doubtful; see the notes after them."], "starting_state": {"r²SCAN+rVV10": {"a_A": 3.279, "c_A": 4.974, "c_over_a": 1.517, "mean_u": 0.4084, "least_and_most_buckling_of_a_column_A": [-0.09, 0.52], "volume_per_cation_site_A3": 23.15, "by_element": {"Zn": {"coordination": 4.0, "bond_A": 1.968, "bader_charge_e": 1.28}, "Mg": {"coordination": 4.0, "bond_A": 1.967, "bader_charge_e": 1.74}, "Ti": {"coordination": 4.3, "bond_A": 1.889, "bader_charge_e": 2.27}, "O": {"coordination": 3.8, "bond_A": 1.962, "bader_charge_e": -1.42}}}, "gap_eV": {"r²SCAN+rVV10": 2.12, "HSE06": 3.36}}, "uniform_reversal": {"by the layered hexagonal structure": {"motion": "Each buckled layer flattens, and buckles the other way.", "barrier_meV_per_formula_unit": {"r²SCAN+rVV10": 8.3, "LDA": 12.7, "HSE06": 18.9}, "polarisation_uC_per_cm2": {"r²SCAN+rVV10": 68.7, "LDA": 70.9}, "steepest_slope_as_a_field_there_and_back_MV_per_cm": {"r²SCAN+rVV10": [2.7, 5.4], "LDA": [3.6, 6.0]}, "reversed_state's_energy_meV_per_formula_unit": {"r²SCAN+rVV10": -7.4, "LDA": -6.6}, "r²SCAN+rVV10": {"anions'_mean_travel_against_the_cations_A": 0.997, "effective_charge_of_an_anion_over_that_travel_e": -1.99, "images": {"charge_switched_uC_per_cm2": [0.0, 7.3, 16.9, 29.8, 43.3, 59.6, 82.2, 101.6, 111.3, 120.6, 127.7, 133.2, 137.5], "energy_meV_per_formula_unit": [0.0, 1.7, 5.3, 7.4, 5.7, 0.3, 4.3, 8.4, 7.2, 3.4, -1.4, -5.6, -7.4], "largest_force_left_eV_per_A": 0.04}}, "top": {"r²SCAN+rVV10": {"a_A": 3.371, "c_A": 4.591, "c_over_a": 1.362, "mean_u": 0.5484, "least_and_most_buckling_of_a_column_A": [-0.32, 0.12], "volume_per_cation_site_A3": 22.6, "by_element": {"Zn": {"coordination": 4.0, "bond_A": 1.986, "bader_charge_e": 1.29}, "Mg": {"coordination": 4.3, "bond_A": 1.997, "bader_charge_e": 1.74}, "Ti": {"coordination": 4.3, "bond_A": 1.865, "bader_charge_e": 2.26}, "O": {"coordination": 3.9, "bond_A": 1.982, "bader_charge_e": -1.43}}}, "gap_eV": {"r²SCAN+rVV10": 2.35, "HSE06": 3.6}}}}, "lowest_free_path_found": {"search": "PET-MAD relaxed 10 paths, towards 1 reversed state. The one that was kept, by its r²SCAN+rVV10 top, began as the route by the layered hexagonal structure, taken as a moving front. It has 2 high summits in PET-MAD, of which r²SCAN+rVV10 refined 1.", "barrier_meV_per_formula_unit": {"r²SCAN+rVV10": 4.7, "LDA": 8.7, "HSE06": 14.8}, "r²SCAN+rVV10": {"barrier_eV_per_cell": 0.23, "barrier_over_the_lowest_uniform_one": 0.57, "columns_at_the_top": {"under a fifth of the way": 1, "on their way": 23, "over four fifths of the way": 0}}, "top": {"r²SCAN+rVV10": {"a_A": 3.374, "c_A": 4.587, "c_over_a": 1.359, "mean_u": 0.5437, "least_and_most_buckling_of_a_column_A": [-0.35, 0.12], "volume_per_cation_site_A3": 22.61, "by_element": {"Zn": {"coordination": 4.0, "bond_A": 1.985, "bader_charge_e": 1.29}, "Mg": {"coordination": 4.3, "bond_A": 1.999, "bader_charge_e": 1.74}, "Ti": {"coordination": 4.3, "bond_A": 1.863, "bader_charge_e": 2.26}, "O": {"coordination": 3.9, "bond_A": 1.982, "bader_charge_e": -1.43}}}, "gap_eV": {"r²SCAN+rVV10": 2.33, "HSE06": 3.58}}}, "changes": {"from": "ZnO with Mg on 33.3% of the cation sites, stress-free", "the barrier to uniform reversal by the layered hexagonal structure, in meV per formula unit": {"r²SCAN+rVV10": -42.9, "LDA": -43.7, "HSE06": -51.1, "methods_agree_on_the_sign": "yes among these, but the wurtzite phase isn't kept in r²SCAN and PBEsol"}, "the barrier on the lowest free path found, in meV per formula unit": {"r²SCAN+rVV10": -46.4, "LDA": -47.6, "HSE06": -55.2, "methods_agree_on_the_sign": "yes among these, but the wurtzite phase isn't kept in r²SCAN and PBEsol", "note": "The two paths differ in kind, as only one has its rows in step at its top."}, "the polarisation that reverses by the layered hexagonal structure, in μC/cm²": {"r²SCAN+rVV10": -13.8, "LDA": -14.0, "methods_agree_on_the_sign": "yes among these, but the wurtzite phase isn't kept in r²SCAN and PBEsol"}}, "r²SCAN+rVV10_structure_at_the_top_by_the_layered_hexagonal_structure": {"cell_A": [[10.114, 0.0, 0.0], [0.0, 11.679, 0.0], [0.0, 0.0, 9.182]], "fractional_positions": {"Zn": "0.0011 0.9963 0.9638; 0.1673 0.2598 0.9619; 0.0022 0.1641 0.2031; 0.0005 0.0000 0.4621; 0.1693 0.2445 0.4623; 0.0047 0.1686 0.7222; 0.1581 0.4207 0.6792; 0.1669 0.9131 0.2176; 0.1660 0.9200 0.7059; 0.3291 0.1656 0.2028; 0.4959 0.4224 0.1982; 0.4966 0.2535 0.4540; 0.3233 0.5008 0.9545; 0.5017 0.7480 0.9642; 0.4980 0.9158 0.2068; 0.4962 0.7527 0.4601; 0.5025 0.9163 0.7173; 0.8319 0.2531 0.9691; 0.6683 0.1673 0.2128; 0.6658 0.9977 0.4548; 0.8352 0.2401 0.4572; 0.6600 0.1660 0.7100; 0.6711 0.5047 0.9729; 0.8362 0.9126 0.2116; 0.6580 0.4990 0.4534; 0.8392 0.7477 0.4953; 0.6649 0.6686 0.7036; 0.8318 0.9202 0.7114", "Mg": "0.1665 0.4185 0.2420; 0.0024 0.5042 0.9683; 0.1564 0.7494 0.9354; 0.1626 0.7473 0.4917; 0.3294 0.9967 0.9590; 0.5017 0.2501 0.9705; 0.3353 0.0014 0.4654; 0.3348 0.1704 0.7203; 0.4999 0.4159 0.7272; 0.3322 0.6671 0.2090; 0.3399 0.5001 0.4688; 0.3349 0.6676 0.7133; 0.6702 0.9990 0.9694; 0.8368 0.4178 0.2255; 0.8399 0.7466 0.9416; 0.6665 0.6691 0.2203", "Ti": "0.9995 0.6658 0.2435; 0.8364 0.4177 0.6942", "O": "0.9998 0.9999 0.2375; 0.1650 0.2463 0.2365; 0.0003 0.1655 0.4990; 0.1791 0.4093 0.4673; 0.9993 0.0018 0.7397; 0.1676 0.2567 0.7391; 0.9992 0.1678 0.9782; 0.1665 0.4203 0.0108; 0.9980 0.5093 0.2246; 0.1638 0.7444 0.2522; 0.9981 0.6712 0.4463; 0.1676 0.9182 0.4804; 0.9894 0.4766 0.7539; 0.1751 0.7567 0.7254; 0.0010 0.6709 0.0148; 0.1660 0.9121 0.9948; 0.3342 0.0009 0.2403; 0.4980 0.2535 0.2239; 0.3384 0.1664 0.4975; 0.5038 0.4142 0.5065; 0.3337 0.0017 0.7366; 0.5022 0.2506 0.7520; 0.3316 0.1655 0.9782; 0.4995 0.4222 0.9709; 0.3388 0.5035 0.2475; 0.4979 0.7510 0.2352; 0.3353 0.6670 0.4909; 0.5018 0.9174 0.4915; 0.3281 0.4995 0.7284; 0.5021 0.7478 0.7409; 0.3272 0.6685 0.9844; 0.4990 0.9169 0.9840; 0.6673 0.9987 0.2280; 0.8371 0.2500 0.2397; 0.6634 0.1656 0.4838; 0.8234 0.4100 0.4937; 0.6675 0.0036 0.7481; 0.8293 0.2610 0.7371; 0.6698 0.1672 0.9910; 0.8338 0.4179 0.9961; 0.6663 0.4985 0.2363; 0.8378 0.7463 0.2420; 0.6652 0.6654 0.4769; 0.8322 0.9181 0.4845; 0.6808 0.4981 0.7409; 0.8235 0.7548 0.7304; 0.6714 0.6691 0.9991; 0.8355 0.9119 0.9895"}}, "notes_on_the_results": {"doubts": ["In r²SCAN, the wurtzite phase had 1 of its 24 columns turn over. It ended with a mean buckling of 0.48 Å, 0 columns flat, and its atoms 0.06 Å rms sideways from their sites.", "In PBEsol, the wurtzite phase had 1 of its 24 columns turn over. It ended with a mean buckling of 0.49 Å, 0 columns flat, and its atoms 0.06 Å rms sideways from their sites."]}, "run_times": ["one route's r²SCAN+rVV10 relaxations and elastic bands in our DFT code, with starts and steps from PET-MAD (94 atoms): 705 s on 8 vCPUs (AMD EPYC 9755).", "a search for paths with PET-MAD, and its r²SCAN+rVV10 saddles in our DFT code, 2 runs (94 atoms): 2,186 to 5,522 s each on 16 vCPUs (AMD EPYC 9755).", "r²SCAN+rVV10 single points in our DFT code, with a search for lower electronic states and Bader charges (94 atoms): 980 s on 8 vCPUs (AMD EPYC 9755).", "the phases, bands and saddle relaxed again in r²SCAN, in our DFT code, with steps from PET-MAD (94 atoms): 239 s on 8 vCPUs (AMD EPYC 9755).", "r²SCAN single points in our DFT code, with a search for lower electronic states (94 atoms): 253 s on 8 vCPUs (AMD EPYC 9755).", "the phases, bands and saddle relaxed again in PBEsol, in our DFT code, with steps from PET-MAD (94 atoms): 154 s on 8 vCPUs (AMD EPYC 9755).", "PBEsol single points in our DFT code, with a search for lower electronic states (94 atoms): 47 s on 8 vCPUs (AMD EPYC 9755).", "the phases, bands and saddle relaxed again in LDA, in our DFT code, with steps from PET-MAD (94 atoms): 468 s on 8 vCPUs (AMD EPYC 9755).", "LDA single points in our DFT code, with a search for lower electronic states (94 atoms): 84 s on 8 vCPUs (AMD EPYC 9755).", "HSE06 single points in our DFT code, with a search for lower electronic states (94 atoms): 42 s on one H100.", "r²SCAN+rVV10 single points in our DFT code, with a search for lower electronic states and Berry phases (94 atoms): 585 s on 8 vCPUs (AMD EPYC 9755).", "LDA single points in our DFT code, with a search for lower electronic states and Berry phases (94 atoms): 135 s on 8 vCPUs (AMD EPYC 9755)."]}